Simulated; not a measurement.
{"formula": "Cs3H2I3", "space_group": "P-1", "property": "electric field gradients and quadrupole couplings", "method": {"name": "r²SCAN+rVV10", "program": "dft", "known_error": "In our tests on 74 crystals, 83 quadrupole couplings of various elements lay typically 10% from the measured ones, and within 25% four times in five, though small ones can be far off."}, "notes": ["The gradients are for atoms at rest. Vzz is the tensor's principal value of largest size. A coupling is the size of eQVzz/h, for the isotope's tabulated quadrupole moment Q (Stone, IAEA, INDC(NDS)-0833, 2021). A site's number counts its element's sites in the structure's order.", "Spin–orbit coupling is left out, which can move the gradients at and beside I. In our tests it moved some heavy elements' by next to nothing, and Bi's in Bi₂Se₃ by over half.", "Our tests had no ²H.", "The remaining notes are on the crystal's structure and ground state.", "The gap in r²SCAN+rVV10 is typically 20 to 30% too narrow, by our tests.", "With spin–orbit coupling a gap in r²SCAN+rVV10 is usually too narrow, so it needn't be nearer the real one than the gap without."], "values": {"sites": {"Cs1": {"Vzz_1e21_V_per_m2": 4.59, "asymmetry": 0.59, "isotope": "133Cs", "quadrupole_coupling_size_MHz": 0.381, "highest_NQR_line_MHz": 0.079}, "Cs2": {"Vzz_1e21_V_per_m2": 3.64, "asymmetry": 0.43, "isotope": "133Cs", "quadrupole_coupling_size_MHz": 0.302, "highest_NQR_line_MHz": 0.063}, "H": {"Vzz_1e21_V_per_m2": 2.93, "asymmetry": 0.07, "isotope": "2H", "quadrupole_coupling_size_MHz": 0.203, "highest_NQR_line_MHz": 0.155}, "I1": {"Vzz_1e21_V_per_m2": 2.55, "asymmetry": 0.68, "Vzz_axis": "at 77° to its shortest bond (to Cs)", "isotope": "127I", "quadrupole_coupling_size_MHz": 42.5, "highest_NQR_line_MHz": 11.8}, "I2": {"Vzz_1e21_V_per_m2": 2.39, "asymmetry": 0.73, "Vzz_axis": "at 90° to the line to its nearest atom, an H", "isotope": "127I", "quadrupole_coupling_size_MHz": 39.7, "highest_NQR_line_MHz": 11.0}}}, "structure": {"cell": {"a": 4.708, "b": 6.605, "c": 11.038, "alpha": 105.23, "beta": 103.68, "gamma": 96.31}, "sites": [["Cs", "1a", 0, 0, 0], ["Cs", "2i", 0.1585, 0.6756, 0.3056], ["H", "2i", 0.4848, 0.5443, 0.5256], ["I", "1e", 0.5, 0.5, 0], ["I", "2i", 0.2659, 0.8617, 0.6899]], "relaxed_in": "r²SCAN+rVV10", "starting_structure": "a calculated one from the Alexandria database"}, "ground_state": {"method": "r²SCAN+rVV10", "program": "dft", "energy_above_hull_meV_per_atom": 49, "magnetic_order": "none"}, "notes_on_the_results": {"notes": ["By Löwdin's projections, I1's p orbital along the axis of Vzz holds 1.79 electrons, and the two across it 1.79 each on average; I2's p orbital along the axis of Vzz holds 1.80 electrons, and the two across it 1.81 each on average. These counts move charge from anions to cations, so they compare only between sites with like neighbours, and to about 0.03 electron. In our tests an imbalance of under 0.2 electron followed the gradient poorly."]}, "run_times": {"this_property": ["r²SCAN+rVV10 single point with electric field gradients (8 atoms, 120 k-points): 12 s on 16 vCPUs (Intel Xeon).", "r²SCAN+rVV10 single point (8 atoms, 120 k-points): 6 s on 16 vCPUs (AMD EPYC).", "Together these used 4.8 vCPU-minutes."]}}